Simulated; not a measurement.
{"formula": "AcAg2BS4", "space_group": "I222", "property": "electric field gradients and quadrupole couplings", "method": {"name": "r²SCAN", "program": "dft", "known_error": "In our tests on 74 crystals, 83 quadrupole couplings of various elements lay typically 10% from the measured ones, and within 25% four times in five, though small ones can be far off."}, "notes": ["The gradients are for atoms at rest. Vzz is the tensor's principal value of largest size. A coupling is the size of eQVzz/h, for the isotope's tabulated quadrupole moment Q (Stone, IAEA, INDC(NDS)-0833, 2021).", "We haven't compared a gradient at Ac with measurement, so the known error doesn't cover it.", "The values leave out spin–orbit coupling.", "The remaining notes are on the crystal's structure and ground state.", "r²SCAN puts Cu's and Ag's filled d levels too high, so such a compound's gap is typically 0.6 to 1.1 eV too narrow, and can close."], "structure": {"cell": {"a": 6.583, "b": 6.592, "c": 7.433}, "sites": [["Ag", "4i", 0, 0, 0.2382], ["Ac", "2b", 0.5, 0, 0], ["B", "2d", 0, 0.5, 0], ["S", "8k", 0.1742, 0.3272, 0.1436]], "relaxed_in": "r²SCAN", "starting_structure": "a calculated one from the Alexandria database"}, "values": {"sites": {"Ag": {"Vzz_1e21_V_per_m2": 12.5, "asymmetry": 0.23}, "Ac": {"Vzz_1e21_V_per_m2": -17.4, "asymmetry": 0.07}, "B": {"Vzz_1e21_V_per_m2": 0.23, "asymmetry": 0.13, "Vzz_axis": "along c", "isotope": "11B", "quadrupole_coupling_size_MHz": 0.229, "highest_NQR_line_MHz": 0.115}, "S": {"Vzz_1e21_V_per_m2": 8.51, "asymmetry": 0.73, "isotope": "33S", "quadrupole_coupling_size_MHz": 14.3, "highest_NQR_line_MHz": 7.74}}}, "ground_state": {"method": "r²SCAN", "program": "dft", "energy_above_hull_meV_per_atom": 22, "magnetic_order": "none"}, "notes_on_the_results": {"notes": ["By Löwdin's projections, B's p orbital along the axis of Vzz holds 0.75 electrons, and the two across it 0.78 each on average. These counts move charge from anions to cations, so they compare only between sites with like neighbours, and to about 0.03 electron. In our tests an imbalance of under 0.2 electron followed the gradient poorly."]}, "run_times": {"this_property": ["r²SCAN single point with electric field gradients (8 atoms, 256 k-points): 27 s on 4 vCPUs (Intel Xeon).", "r²SCAN single point (8 atoms, 256 k-points): 40 s on 4 vCPUs (Intel Xeon).", "Together these used 4.5 vCPU-minutes."]}}